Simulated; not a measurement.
{"formula": "KCuHfF7", "space_group": "Cmcm", "property": "Bader charges", "method": {"name": "r²SCAN+U (U = 3 eV on Cu), with Bader's analysis of the density", "program": "our DFT code", "known_error": "In our tests on over 100 crystals, our DFT code's and VASP's mean charges of an element differed by 0.01 e in the median, and by about 0.3 e at most, in perchlorates, where our DFT code's match a calculation with all the electrons."}, "notes": ["A Bader charge is not an oxidation state: in a salt it's usually smaller, and in an alloy it also counts how the atoms share the space.", "Our own script averages the atoms' charges, and gives any maximum of the density on a bond between two like atoms of a non-metal or metalloid to those atoms.", "The values leave out spin–orbit coupling.", "The remaining notes are on the crystal's structure and ground state.", "In our tests on five chlorides and bromides, the gap in r²SCAN with a U was up to 1.5 eV too narrow. We have tested no fluoride, whose gap may be several eV too narrow.", "r²SCAN+U can choose the wrong magnetic order, or give one to a crystal that really has none."], "values": {"mean_charges_e": {"K": 0.92, "Cu": 1.47, "Hf": 2.92, "F": -0.76}, "mean_basin_volumes_Å3": {"K": 19.3, "Cu": 9.4, "Hf": 9.2, "F": 13.5}}, "structure": {"cell": {"a": 8.252, "b": 12.728, "c": 10.053}, "sites": [["K", "8g", 0.2371, 0.0985, 0.25], ["Cu", "8f", 0, 0.1351, 0.5705], ["Hf", "8f", 0, 0.3663, 0.0693], ["F", "4a", 0, 0, 0], ["F", "4c", 0, 0.921, 0.25], ["F", "8f", 0, 0.2074, 0.1125], ["F", "8f", 0, 0.2787, 0.6139], ["F", "8f", 0, 0.4744, 0.6127], ["F", "8g", 0.1407, 0.3662, 0.25], ["F", "16h", 0.233, 0.373, 0.0139]], "relaxed_in": "r²SCAN+U (U = 3 eV on Cu)", "starting_structure": "a measured one from the Crystallography Open Database"}, "ground_state": {"method": "r²SCAN+U", "program": "our DFT code", "energy_above_hull_meV_per_atom": 1, "magnetic_order": "antiferromagnetic"}, "run_times": {"this_property": ["Our DFT code, r²SCAN+U single point with Bader charges (40 atoms, 96 k-points, spin-polarised): 3.4 min on 16 vCPUs (AMD EPYC)."]}}